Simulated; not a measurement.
{"formula": "Si2Te", "space_group": "Cmcm", "property": "Bader charges", "method": {"name": "r²SCAN+rVV10, with Bader's analysis of the density", "program": "our DFT code", "known_error": "In our tests on over 100 crystals, our DFT code's and VASP's mean charges of an element differed by 0.01 e in the median, and by about 0.3 e at most, in perchlorates, where our DFT code's match a calculation with all the electrons."}, "notes": ["Sites are numbered by element in the order of the structure's list, and are given only where an element's atoms differ by 0.05 e or more.", "A Bader charge is not an oxidation state: in a salt it's usually smaller, and in an alloy it also counts how the atoms share the space.", "Our own script averages the atoms' charges, and gives any maximum of the density on a bond between two like atoms of a non-metal or metalloid to those atoms.", "Electrons between the atoms, as in an electride, count as an atom's unless the density has a maximum there.", "The values leave out spin–orbit coupling."], "values": {"mean_charges_e": {"Si": 0.25, "Te": -0.5}, "charges_of_unlike_sites_e": {"Si1": 0.06, "Si2": 0.44}, "mean_basin_volumes_Å3": {"Si": 19.2, "Te": 39.2}}, "structure": {"cell": {"a": 3.975, "b": 20.417, "c": 3.83}, "sites": [["Si", "4c", 0, 0.0336, 0.25], ["Si", "4c", 0, 0.5973, 0.25], ["Te", "4c", 0, 0.322, 0.25]], "relaxed_in": "r²SCAN+rVV10", "starting_structure": "a calculated one from the Alexandria database"}, "ground_state": {"method": "r²SCAN+rVV10", "program": "our DFT code", "energy_above_hull_meV_per_atom": 53, "magnetic_order": "none"}, "run_times": {"this_property": ["Our DFT code, r²SCAN+rVV10 single point with Bader charges (6 atoms, 640 k-points): 16 s on 4 vCPUs (AMD EPYC)."]}}